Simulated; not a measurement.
{"formula": "HfTeSe4", "space_group": "C2/m", "property": "electronic permittivity and Born charges", "method": {"name": "HSE06 perturbation theory, with the ions held, on the structure from r²SCAN+rVV10", "program": "dft", "known_error": "In our tests of HSE06 on 19 crystals without moments, the electronic permittivity was typically 2% from the measured one, and at worst 35% too low."}, "notes": ["The indices and the reflectance, at normal incidence, hold well below the gap and above the vibrations, and the polarisability is by Clausius and Mossotti's relation. A single permittivity is a mean over directions, and the single index and the reflectance follow from the mean electronic permittivity. The principal indices are listed lowest first, and the birefringence is their spread.", "Tensors have x along a and y in the plane of a and b, and a Born tensor is that of the atom at its site's listed position, with a row for each direction of the field. An element's sites are numbered in the structure's order.", "The structure's stability wasn't tested in HSE06.", "The values leave out spin–orbit coupling.", "The remaining notes are on the crystal's structure and ground state.", "Without spin–orbit coupling, a narrow gap in r²SCAN+rVV10 of a compound of Sb, Te, Hg or Tl can be too wide as well as too narrow.", "With spin–orbit coupling a gap in r²SCAN+rVV10 is usually too narrow, so it needn't be nearer the real one than the gap without."], "caution": "Some of these results are doubtful; see the notes after them.", "values": {"electronic_permittivity": 13.4, "refractive_index": 3.66, "principal_refractive_indices": [2.595, 4.052, 4.123], "birefringence": 1.528, "reflectance_below_the_gap": 0.326, "electronic_polarisability_Å3_per_formula_unit": 30.8, "electronic_permittivity_tensor": [[8.54, 0, -3.91], [0, 16.4, 0], [-3.91, 0, 15.2]], "born_charges_e": [{"site": "Hf", "mean": 5.07, "tensor": [[1.91, 0, -3.18], [0, 6.27, 0], [-2.66, 0, 7.03]]}, {"site": "Te", "mean": 6.72, "tensor": [[3.25, 0, -2.35], [0, 10.04, 0], [-2.99, 0, 6.87]]}, {"site": "Se1", "mean": -3.11, "tensor": [[-1.19, 0, 0.94], [0, -4.83, 0], [1.39, 0, -3.32]]}, {"site": "Se2", "mean": -2.78, "tensor": [[-1.39, 0, 1.83], [0, -3.32, 0], [1.43, 0, -3.63]]}]}, "structure": {"cell": {"a": 14.006, "b": 3.832, "c": 6.795, "beta": 118.46}, "sites": [["Hf", "2a", 0, 0, 0], ["Te", "2d", 0, 0.5, 0.5], ["Se", "4i", 0.1301, 0, 0.8101], ["Se", "4i", 0.375, 0, 0.7173]], "relaxed_in": "r²SCAN+rVV10", "starting_structure": "a calculated one from the Alexandria database"}, "ground_state": {"method": "r²SCAN+rVV10", "program": "dft", "energy_above_hull_meV_per_atom": 31, "magnetic_order": "none"}, "notes_on_the_results": {"notes": ["Those differ slightly, which adds to the error of any difference between the runs, and can by itself fail a check.", "The field's first k-mesh was too coarse, so HSE06's response is from a finer one.", "Light that passes straight through the layers has indices of 4.052 and 4.110, which differ by 0.058.", "Where the gap without exact exchange is narrow or closed, as it is here, HSE06's electronic permittivity can be far off."]}, "run_times": {"this_property": ["HSE06 single point (6 atoms, 48 k-points): 10 s on 16 vCPUs (Intel Xeon).", "HSE06 DFPT permittivity and Born charges with their ground state (6 atoms, 48 k-points): 13 min on 16 vCPUs (Intel Xeon).", "r²SCAN DFPT permittivity and Born charges with their ground state (6 atoms, 48 k-points): 3.0 min on 4 vCPUs (Intel Xeon).", "r²SCAN DFPT permittivity and Born charges with their ground state (6 atoms, 240 k-points, further k-points of its own for the field's response): 54 s on 16 vCPUs (AMD EPYC).", "HSE06 DFPT permittivity and Born charges with their ground state (6 atoms, 225 k-points, further k-points of its own for the field's response): 3.5 min on 32 vCPUs (AMD EPYC).", "Together these used 5.8 vCPU-hours."]}}